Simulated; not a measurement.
{"material": "amorphous La₂Hf₂O₇", "defect": "interstitial O", "method": "These results are calculated by density functional theory, in the hybrid HSE06 unless a key names another functional. The film is modelled by 6 periodic cells, with no surface, which were chosen from 8 for a low energy and a wide gap. First the learned potential PET-MAD-S 1.6 quenched them from the melt at about 80 K/ps, with springs to keep hot anions from pairing. r²SCAN then aged each by keeping whichever of over 100 local disturbances lowered it, and r²SCAN+rVV10 relaxed it to zero stress. Plain r²SCAN then relaxed its atoms once more. Each site is a random hollow of a cell. The film only relaxes about the defect, and isn't melted or annealed with it. The search can move the defect by a bond or more, and to another place at each charge. Our plane-wave PAW DFT code relaxed each charge at fixed volume and spin, first in r²SCAN (500 eV) from distorted starts and from the neighbouring charges' structures, and then in HSE06 (450 eV) from the best of those, at Γ. Spin–orbit coupling and zero-point motion are left out. Charged cells have Kumagai and Oba's correction, and vertical levels that of Gake et al., both in our own code, with the film's dielectric constants from perturbation theory in r²SCAN, at Γ in one to three of its cells.", "known_error": "In our tests, mostly on vacancies, H and main-group guests in oxides and nitrides, a site's thermodynamic level in HSE06 moved by 0.05 eV in VASP at the same structures (root mean square), by 0.2 in a cell four times as large, and by 0.2 with 60% more starts, which moved a mean of six sites by 0.1. Most hardly moved, and a few by 1 eV or more. Those starts moved HSE06's vertical levels by 0.4 eV, and formation energies in both HSE06 and r²SCAN by 0.2, apart from two sites in Si₃N₄. Where we compared them, HSE06's gaps of such cells lay from about 1.5 eV under measured ones (SiO₂ and AlN) to about 1 over (Nb₂O₅), so whether a level near an edge is in a real film's gap isn't settled.", "check_against_measurements": "In HSE06, eleven vertical levels in amorphous oxides were 0.9 eV from measured absorption, photoemission and detrapping energies (root mean square), which misses our bar of 0.6, though an absorption also has the attraction that these leave out. The error in a change was 1.2 eV, against 2.1 for predicting none. HSE06's thermodynamic levels in two silicate glasses failed against redox potentials in melts: under 80% of pairs were in order, and changes were worse than predicting none. A melt compensates each charge and these cells don't, and the errors follow the defect's charge, by about 1 eV for each unit.", "definitions": "A level is the Fermi level at which two relaxed charges are equal in energy, whatever barrier lies between them. A vertical level keeps the atoms of its first charge, and has no attraction between electron and hole. Each method's edges are its own highest filled and lowest empty levels of the same cell with nothing added. They can be tail states, and they and the film's own traps can lie on the miscoordinated atoms that a fast quench leaves. U is the level at which a charge gains an electron less that at which it loses one. It is given only at sites where every carrier is on or beside the defect, so its mean needn't be the difference of the mean levels. A carrier counts as spread if under about half of it lies in a sphere of 15 atoms' volume. So small a cell can't hold a shallow, hydrogen-like state. A state with no unpaired electron is spin-restricted. Each method has its own state of each charge, which is the lowest that it found, except that one with a spread carrier has to be 0.7 eV lower to count, and one with a carrier trapped elsewhere 0.5 eV. Charges that weren't tried can be lower, as the film itself can trap further carriers. A bond is any contact within 0.45 Å of the covalent radii's sum that no third atom bridges at over 80°. Formation energies have the Fermi level at the method's own valence edge, and exchange atoms with O₂ molecules. They leave out what the glass itself gained, where undoing the defect shows a gain. An atom's spin or share is that in its Voronoi cell.", "charges_tried": ["+1", "0", "−1", "−2"], "site": "5 of 6", "place_angstrom": [4.39, 11.41, 3.58], "the_host_cells_atoms_by_number_of_bonds_in_r2scan": {"Hf": {"5": 2, "6": 14, "7": 4}, "La": {"5": 2, "6": 7, "7": 5, "8": 5, "9": 1}, "O": {"3": 24, "4": 44, "5": 2}}, "structure_before_relaxing_made_from_the_r2scan_host": {"lattice_angstrom": [[11.899, -0.365, -0.231], [-0.368, 11.691, 0.046], [-0.236, 0.042, 11.936]], "positions_angstrom": {"Hf1": [4.36, 4.83, 10.42], "Hf2": [-0.36, 4.42, 7.81], "Hf3": [10.73, 1.44, 4.86], "Hf4": [8.72, 1.17, 11.61], "Hf5": [6.65, 6.74, 0.29], "Hf6": [11.74, 10.72, 6.38], "Hf7": [5.4, 2.03, 7.09], "Hf8": [2.79, 7.73, 11.57], "Hf9": [5.61, 8.45, 5.95], "Hf10": [6.0, 10.25, 0.56], "Hf11": [6.5, 5.55, 7.18], "Hf12": [2.76, 11.02, 0.64], "Hf13": [8.7, 8.66, 7.18], "Hf14": [7.12, 3.21, 9.58], "Hf15": [0.74, 11.74, 2.92], "Hf16": [0.23, 8.79, 0.29], "Hf17": [10.09, 6.16, 1.78], "Hf18": [4.62, 1.49, 10.52], "Hf19": [5.5, 7.94, 9.35], "Hf20": [1.85, 5.92, 2.36], "La21": [-0.14, 8.06, 8.84], "La22": [0.71, 4.79, 11.11], "La23": [3.4, 2.8, 1.83], "La24": [7.31, 3.71, 1.19], "La25": [11.99, 7.3, 4.8], "La26": [2.93, 6.33, 7.58], "La27": [9.12, 5.72, 10.31], "La28": [10.98, 2.93, 1.85], "La29": [7.02, 1.03, 3.57], "La30": [3.44, -0.05, 5.24], "La31": [1.87, 1.81, 8.21], "La32": [3.19, 10.28, 8.99], "La33": [7.8, 8.74, 3.3], "La34": [9.36, 0.71, 7.9], "La35": [5.45, 5.25, 4.05], "La36": [9.36, 4.45, 4.96], "La37": [8.66, 9.44, 10.55], "La38": [0.07, 0.48, 10.92], "La39": [1.88, 3.38, 5.0], "La40": [3.7, 8.69, 3.12], "O41": [1.29, 7.78, 7.06], "O42": [9.64, 0.12, 10.1], "O43": [6.62, 1.69, 10.95], "O44": [0.68, 1.42, 6.04], "O45": [7.0, 8.5, 1.05], "O46": [8.78, 3.09, 10.68], "O47": [7.85, 4.75, 8.45], "O48": [10.32, 2.72, 6.73], "O49": [5.09, 5.92, 8.73], "O50": [0.65, 10.6, 4.66], "O51": [2.71, 0.61, 10.42], "O52": [10.71, 8.88, 6.57], "O53": [8.85, 2.06, 4.51], "O54": [3.42, 2.11, 6.47], "O55": [6.28, 10.62, 2.55], "O56": [11.52, 3.2, 4.21], "O57": [5.49, 9.63, 10.47], "O58": [7.5, 9.18, 5.56], "O59": [4.84, 6.54, 6.11], "O60": [4.14, 9.15, 0.79], "O61": [2.59, 5.08, 9.62], "O62": [9.22, 4.46, 2.61], "O63": [2.23, 7.07, 4.05], "O64": [4.69, 6.82, 11.15], "O65": [7.81, 10.96, 0.09], "O66": [1.83, 11.06, 7.26], "O67": [4.22, 9.64, 5.16], "O68": [-0.05, 6.1, 2.98], "O69": [11.06, 9.44, 10.42], "O70": [7.27, 1.94, 8.03], "O71": [8.5, 1.77, 1.54], "O72": [8.41, 5.88, 0.6], "O73": [2.38, 1.5, 3.67], "O74": [8.27, 10.13, 8.27], "O75": [9.85, 11.44, 5.93], "O76": [7.48, 5.72, 5.44], "O77": [6.91, 7.59, 7.59], "O78": [1.32, 3.99, 1.63], "O79": [6.42, 4.71, 10.98], "O80": [11.2, 5.35, 9.08], "O81": [2.66, 5.85, 12.44], "O82": [10.92, 1.37, 0.15], "O83": [5.02, 3.19, 9.2], "O84": [7.24, 7.44, 10.39], "O85": [5.66, 3.89, 6.37], "O86": [4.77, 9.0, 7.75], "O87": [11.01, 5.53, 6.2], "O88": [10.32, 7.76, 0.46], "O89": [5.79, 7.75, 3.93], "O90": [1.85, 9.72, 11.23], "O91": [11.32, 0.68, 3.07], "O92": [0.34, 10.52, 1.32], "O93": [1.78, 7.91, 1.48], "O94": [3.21, 4.65, 3.4], "O95": [5.77, 2.87, 2.82], "O96": [1.49, 4.3, 7.12], "O97": [9.46, 7.66, 8.78], "O98": [2.02, 0.97, 1.05], "O99": [0.25, 3.07, 9.37], "O100": [-0.05, 0.22, 8.43], "O101": [5.94, 5.64, 1.81], "O102": [0.79, 7.34, 10.96], "O103": [4.95, 0.15, 0.26], "O104": [3.96, 3.14, 11.55], "O105": [9.7, 7.32, 3.42], "O106": [10.92, 4.94, 0.22], "O107": [3.21, 7.97, 9.54], "O108": [2.75, 10.79, 2.68], "O109": [4.66, 0.71, 8.61], "O110": [5.71, 0.85, 5.55], "O111": [4.39, 11.41, 3.58]}}, "gap_in_hse06_ev": 5.45, "gap_in_r2scan_ev": 4.37, "levels": [{"charges": "+1/0", "above_valence_edge_in_hse06_ev": 0.63, "below_conduction_edge_in_hse06_ev": 4.82, "above_valence_edge_in_r2scan_ev": -0.07}, {"charges": "0/−1", "above_valence_edge_in_hse06_ev": 2.48, "below_conduction_edge_in_hse06_ev": 2.97, "above_valence_edge_in_r2scan_ev": 1.51}, {"charges": "−1/−2", "above_valence_edge_in_hse06_ev": 1.51, "below_conduction_edge_in_hse06_ev": 3.94, "above_valence_edge_in_r2scan_ev": 0.77}, {"charges": "0/−2", "above_valence_edge_in_hse06_ev": 2.0, "below_conduction_edge_in_hse06_ev": 3.45, "above_valence_edge_in_r2scan_ev": 1.14}], "vertical_levels": [{"from_charge": "+1", "to_charge": "0", "above_valence_edge_in_hse06_ev": 2.42, "below_conduction_edge_in_hse06_ev": 3.03}, {"from_charge": "−1", "to_charge": "−2", "above_valence_edge_in_hse06_ev": 3.59, "below_conduction_edge_in_hse06_ev": 1.86}, {"from_charge": "−2", "to_charge": "−1", "above_valence_edge_in_hse06_ev": 0.25, "below_conduction_edge_in_hse06_ev": 5.2}], "u_by_charge_in_hse06_ev": {"0": 1.85, "−1": -0.97}, "states_in_hse06": [{"charge": "+1", "unpaired_electrons": 1, "carriers": "on or beside the defect", "lowest_of_the_charges_tried_at_fermi_levels": "below 0.63 eV", "formation_energy_in_hse06_ev": -0.61, "formation_energy_in_r2scan_ev": 0.01, "correction_included_in_hse06_ev": 0.14, "bonds_of_the_added_O": "O at 1.31, La at 2.54, La at 2.65, La at 2.83 Å", "O_atoms_that_moved_over_1.2_angstrom_and_may_have_moved_the_defect": 1, "new_bonds_between_anions": ["O95–O111 at 1.31 Å"], "atoms_with_most_spin": [{"atom": "O95", "spin": 0.5, "from_the_added_atom_angstrom": 1.3, "bonds": "O at 1.31, La at 2.54, La at 2.65, La at 2.77 Å"}, {"atom": "O111", "spin": 0.46}], "other_minima": [{"uncorrected_energy_over_this_in_hse06_ev": 0.07, "unpaired_electrons": 1}], "unpaired_electrons_tried_in_either_method": [1, 3], "starts": {"HSE06": 2, "r²SCAN": 24}, "largest_force_ev_per_angstrom": 0.032, "relaxed_positions_of_atoms_that_moved_over_0.15_angstrom": {"La23": [3.17, 2.8, 1.69], "La24": [7.46, 3.72, 1.18], "La29": [7.28, 0.73, 3.76], "La35": [5.32, 5.46, 4.11], "O46": [8.71, 3.11, 10.86], "O95": [6.21, 3.03, 3.55], "O101": [6.01, 5.51, 1.86], "O111": [5.19, 13.96, 2.74]}}, {"charge": "0", "unpaired_electrons": 0, "carriers": "on or beside the defect", "lowest_of_the_charges_tried_at_fermi_levels": "above 0.63 eV and below 2.00 eV", "formation_energy_in_hse06_ev": 0.03, "formation_energy_in_r2scan_ev": -0.06, "bonds_of_the_added_O": "O at 1.46, La at 2.45, La at 2.51, La at 2.51 Å", "O_atoms_that_moved_over_1.2_angstrom_and_may_have_moved_the_defect": 1, "new_bonds_between_anions": ["O95–O111 at 1.45 Å"], "other_minima": [{"uncorrected_energy_over_this_in_hse06_ev": 0.38, "unpaired_electrons": 0}], "unpaired_electrons_tried_in_either_method": [0, 2], "starts": {"HSE06": 3, "r²SCAN": 27}, "largest_force_ev_per_angstrom": 0.026, "relaxed_positions_of_atoms_that_moved_over_0.15_angstrom": {"La23": [3.25, 2.79, 1.74], "La29": [7.12, 0.93, 3.64], "La35": [5.37, 5.4, 4.08], "O95": [6.48, 3.26, 3.48], "O111": [5.24, 14.23, 2.62]}}, {"charge": "−1", "unpaired_electrons": 1, "carriers": "on or beside the defect", "formation_energy_in_hse06_ev": 2.51, "formation_energy_in_r2scan_ev": 1.45, "correction_included_in_hse06_ev": 0.02, "bonds_of_the_added_O": "La at 2.37, La at 2.37, La at 2.46 Å", "O_atoms_that_moved_over_1.2_angstrom_and_may_have_moved_the_defect": 2, "atoms_with_most_spin": [{"atom": "O111", "spin": 0.51}, {"atom": "O95", "spin": 0.48, "from_the_added_atom_angstrom": 2.2, "bonds": "La at 2.34, La at 2.41, La at 2.48, La at 2.60 Å"}], "other_minima": [{"uncorrected_energy_over_this_in_hse06_ev": 0.13, "unpaired_electrons": 1}], "unpaired_electrons_tried_in_either_method": [1], "starts": {"HSE06": 3, "r²SCAN": 30}, "largest_force_ev_per_angstrom": 0.009, "relaxed_positions_of_atoms_that_moved_over_0.15_angstrom": {"La23": [3.28, 2.76, 1.74], "La25": [11.9, 7.15, 4.78], "La36": [9.1, 4.23, 4.89], "O41": [1.19, 7.6, 7.04], "O51": [2.65, 0.7, 10.28], "O53": [8.91, 1.85, 4.57], "O87": [10.84, 5.44, 6.05], "O95": [6.91, 3.54, 3.67], "O111": [5.17, 14.15, 2.45]}}, {"charge": "−2", "unpaired_electrons": 0, "lowest_of_the_charges_tried_at_fermi_levels": "above 2.00 eV", "formation_energy_in_hse06_ev": 4.02, "formation_energy_in_r2scan_ev": 2.22, "correction_included_in_hse06_ev": 0.17, "bonds_of_the_added_O": "Hf at 2.04, Hf at 2.25, La at 2.32 Å", "O_atoms_that_moved_over_1.2_angstrom_and_may_have_moved_the_defect": 2, "other_minima": [{"uncorrected_energy_over_this_in_hse06_ev": 0.22, "unpaired_electrons": 0}], "unpaired_electrons_tried_in_either_method": [0], "starts": {"HSE06": 3, "r²SCAN": 15}, "largest_force_ev_per_angstrom": 0.012, "relaxed_positions_of_atoms_that_moved_over_0.15_angstrom": {"Hf12": [2.98, 11.13, 0.72], "Hf18": [4.54, 1.52, 10.69], "La32": [3.31, 10.38, 9.09], "O51": [2.53, 0.89, 10.38], "O57": [6.04, 9.44, 10.45], "O84": [7.32, 7.23, 10.35], "O88": [10.34, 7.59, 0.28], "O90": [1.8, 9.84, 11.4], "O92": [-0.09, 10.33, 1.6], "O95": [5.87, 3.02, 2.96], "O98": [1.83, 0.75, 1.07], "O103": [4.91, -0.58, -0.83], "O104": [3.78, 3.27, 11.54], "O107": [3.31, 8.09, 9.6], "O111": [4.26, 12.68, 0.99]}}]}